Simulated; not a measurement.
{"formula": "Li2(N2H4)(BH4)2", "space_group": "P2_12_12_1", "property": "relaxed structure and formation energy", "method": {"name": "r²SCAN+rVV10", "program": "dft", "known_error": "On layered crystals in our tests, it missed measured formation enthalpies by 0.08 eV per atom and volumes by 1.9% on average. Its competing phases and elements may have used one too. Put on one zero, their energies agreed within 0.13 meV per atom in nine of ten, but about one magnetic run in fifty ended in another state."}, "notes": ["The hull is built from a list of measured and predicted phases of these elements, in the same method. Most of those were relaxed by a learned potential and then loosely by DFT, which in a few left the potential's cell as it was.", "The formation energy leaves out zero-point energy, which matters with so much hydrogen, and in our tests those of compounds rich in N–H bonds lay 0.06 to 0.19 eV per atom below their measured enthalpies.", "A label such as Li1 counts that element's sites, in the structure's order.", "The formation energy is relative to bcc Li, α-rhombohedral B, N₂ molecules and H₂ molecules.", "Our list of phases has no other structure of this formula, so none was compared.", "The gap in r²SCAN+rVV10 is typically 20 to 30% too narrow, by our tests."], "caution": "Some of these results are doubtful; see the notes after them.", "structure": {"cell": {"a": 6.72, "b": 7.398, "c": 11.429}, "sites": [["Li", "4a", 0.2505, 0.0928, 0.2324], ["Li", "4a", 0.2384, 0.5822, 0.2572], ["B", "4a", -0.005, 0.9394, 0.8905], ["B", "4a", 0.0038, 0.8449, 0.2798], ["N", "4a", 0.0854, 0.963, 0.584], ["N", "4a", 0.1154, 0.392, 0.9125], ["H", "4a", -0.0073, 0.0445, 0.8072], ["H", "4a", 0.0068, 0.9869, 0.3345], ["H", "4a", 0.0241, 0.0216, 0.9808], ["H", "4a", -0.0006, 0.7211, 0.3502], ["H", "4a", 0.0718, 0.0998, 0.592], ["H", "4a", 0.1009, 0.2561, 0.9244], ["H", "4a", 0.1657, 0.3624, 0.6013], ["H", "4a", 0.1405, 0.3388, 0.285], ["H", "4a", 0.1442, 0.9441, 0.5027], ["H", "4a", 0.1502, 0.8339, 0.2172], ["H", "4a", 0.1253, 0.8253, 0.878], ["H", "4a", 0.195, 0.4396, 0.9821]], "relaxed_in": "r²SCAN+rVV10", "before_relaxation": {"source": "a measured one from the Crystallography Open Database", "space_group": "P2_12_12_1", "cell": {"a": 6.895, "b": 7.693, "c": 11.913}, "sites": [["Li", "4a", 0.2285, 0.1056, 0.228], ["Li", "4a", 0.2434, 0.5226, 0.2525], ["B", "4a", 0.0194, 0.9656, 0.8945], ["B", "4a", 0.0265, 0.8098, 0.2715], ["N", "4a", 0.0963, 0.9954, 0.5957], ["N", "4a", 0.1023, 0.4298, 0.9046], ["H", "4a", 0.0026, 0.046, 0.8062], ["H", "4a", 0.0251, 0.9449, 0.3259], ["H", "4a", 0.03, 0.0682, 0.9728], ["H", "4a", 0.0379, 0.6855, 0.3354], ["H", "4a", 0.0906, 0.129, 0.6011], ["H", "4a", 0.0966, 0.2963, 0.91], ["H", "4a", 0.1218, 0.3711, 0.5925], ["H", "4a", 0.1233, 0.299, 0.2834], ["H", "4a", 0.158, 0.9658, 0.5193], ["H", "4a", 0.1662, 0.8098, 0.208], ["H", "4a", 0.167, 0.877, 0.8913], ["H", "4a", 0.1744, 0.4859, 0.9711]]}}, "values": {"formation_energy_eV_per_atom": -0.314, "energy_above_hull_meV_per_atom": 121, "cohesive_energy_eV_per_atom": 3.28, "band_gap_eV": 6.61, "gap_is_direct": false, "least_direct_gap_eV": 6.63, "density_g_per_cm3": 0.88, "volume_Å3_per_atom": 7.89, "magnetic_order": "none", "dimensions_of_bonding": 2, "is_polar": false, "nearest_neighbours_Å": {"N–H": 1.02, "B–H": 1.21, "Li–H": 1.94}, "neighbours": {"Li1": "6 H at 1.96 to 2.18 Å and 1 N at 2.06 Å", "Li2": "6 H at 1.94 to 2.18 Å and 1 N at 2.04 Å", "B1 and B2": "4 H at 1.21 to 1.23 Å", "N1 and N2": "2 H at 1.02 Å (105 to 107° apart), 1 N at 1.45 Å and 1 Li at 2.04 to 2.06 Å", "H1, H2, H4, H8 and H10": "1 B at 1.22 to 1.23 Å and 2 Li at 1.94 to 2.18 Å", "H3": "1 B at 1.21 Å", "H5, H6, H9 and H12": "1 N at 1.02 Å", "H7 and H11": "1 B at 1.22 Å and 1 Li at 1.94 to 1.96 Å"}, "shortest_distances_of_other_pairs_Å": {"Li–B": 2.42, "Li–Li": 3.29}, "lowest_mixture_of_other_formulas": [{"formula": "Li(NH3)BH4", "space_group": "Pnma", "share_of_atoms": 0.926, "formation_energy_eV_per_atom": -0.394, "structure_is_from": "the Materials Project"}, {"formula": "BN", "space_group": "P6_3/mmc", "share_of_atoms": 0.037, "formation_energy_eV_per_atom": -1.409, "structure_is_from": "the Materials Project"}, {"formula": "LiH", "space_group": "Fm-3m", "share_of_atoms": 0.037, "formation_energy_eV_per_atom": -0.48, "structure_is_from": "the Materials Project"}], "energy_above_that_mixture_meV_per_atom": 121}, "measured": ["Measured at 298 K: a = 6.895 Å, b = 7.693 Å and c = 11.913 Å (He et al., Physical Chemistry Chemical Physics, 2013; COD 7211299). The relaxed volume is 10.1% smaller. In the measured cell, the relaxed fractional coordinates put the farthest atom 0.52 Å from its measured place.", "Measured: volume 8.78 Å³/atom (298 K, diffraction)."], "notes_on_the_results": {"notes": ["DFT reaches this structure both by itself and after a learned potential has taken the relaxation's first steps. No distortion of lower symmetry was looked for, except any that an order of spins or orbitals brings, so the crystal may be unstable against one.", "The crystal's relaxation moved far from the starting structure.", "Its volume ends 10% smaller than in the measured structure from which it began. The calculation leaves out thermal and zero-point expansion.", "The strongest bonds, judged by their lengths, form layers, and the shortest contact between those is H–H at 2.16 Å. Between atoms other than H it is B–N at 3.62 Å.", "The relaxed crystal is itself among the listed phases, one from the Materials Project, and the Materials Project or the COD lists a sample in its space group.", "No moments survive from a start with parallel spins.", "The band gap is indirect, from a point near k = (0.33, 0, 0) to a point near k = (0, 0, 0.33). The least direct gap lies at a point near k = (0, 0, 0.33). Here k is in the reciprocal axes of the conventional cell."]}, "run_times": {"relaxation_and_ground_state": ["The learned potential PET-MAD, first guess at the structure, which DFT may not use (72 atoms): 33 s on 4 vCPUs (AMD EPYC).", "r²SCAN+rVV10 single point, 2 runs (72 atoms, 18 k-points, spin-polarised): 21 to 23 s each on 16 vCPUs (AMD EPYC).", "r²SCAN+rVV10 relaxation, 3 runs (72 atoms): from 23 s (12 k-points, 8 steps) to 31 s (90 k-points, 2 steps) on 16 vCPUs, summing to 85 s.", "r²SCAN+rVV10 single point with band energies, 2 runs (72 atoms, 18 k-points): 19 s (bands at 22 k-points) and 31 s (bands at 56 k-points) on 16 vCPUs (AMD EPYC).", "Together these used 50 vCPU-minutes."]}}